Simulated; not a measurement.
{"formula": "PmZn3P3", "space_group": "P6_3/mmc", "property": "electric field gradients and quadrupole couplings", "method": {"name": "r²SCAN", "program": "our DFT code", "known_error": "In our tests on 74 crystals, 83 quadrupole couplings of various elements lay typically 10% from the measured ones, and within 25% four times in five, though small ones can be far off."}, "notes": ["The gradients are for atoms at rest. Vzz is the tensor's principal value of largest size. A coupling is the size of eQVzz/h, for the isotope's tabulated quadrupole moment Q (Stone, IAEA, INDC(NDS)-0833, 2021). A site's number counts its element's sites in the structure's order.", "Any hyperfine field from the 4f moments of Pm is left out.", "The remaining notes are on the crystal's structure and ground state.", "Pm is calculated as trivalent, with its 4f electrons held in the core, so their moment and levels are left out. Its PAW file is pslibrary's, regenerated with an added f projector that was set by agreement with VASP."], "caution": "The crystal's structure or ground state is in some doubt; see the notes after the results.", "values": {"sites": {"Pm": {"Vzz_1e21_V_per_m2": null}, "Zn1": {"Vzz_1e21_V_per_m2": 14.5, "asymmetry": 0.0, "Vzz_axis": "along c", "isotope": "67Zn", "quadrupole_coupling_size_MHz": 42.9, "highest_NQR_line_MHz": 12.9}, "Zn2": {"Vzz_1e21_V_per_m2": -0.86, "asymmetry": 0.0, "Vzz_axis": "along c (towards a neighbouring P)", "isotope": "67Zn", "quadrupole_coupling_size_MHz": 2.52, "highest_NQR_line_MHz": 0.757}, "P1": {"Vzz_1e21_V_per_m2": 3.2, "asymmetry": 0.0}, "P2": {"Vzz_1e21_V_per_m2": -2.29, "asymmetry": 0.0}}}, "structure": {"cell": {"a": 4.01, "c": 19.971}, "sites": [["Pm", "2a", 0, 0, 0], ["Zn", "2c", "1/3", "2/3", 0.25], ["Zn", "4f", "1/3", "2/3", 0.6299], ["P", "2d", "1/3", "2/3", 0.75], ["P", "4f", "1/3", "2/3", 0.0877]], "relaxed_in": "r²SCAN", "starting_structure": "a guess, made by putting other elements into another crystal's structure, and relaxing or resizing it with learned potentials"}, "ground_state": {"method": "r²SCAN", "program": "our DFT code", "energy_above_hull_meV_per_atom": 0, "magnetic_order_without_4f_moments": "none"}, "notes_on_the_results": {"notes": ["In 10²¹ V/m², Vzz comes out as +3.04 (asymmetry 0.00) at Pm. That isn't given as a value, since the 4f electrons are frozen as a round shell, which leaves out their own gradient.", "The remaining notes are on the crystal's structure and ground state.", "In r²SCAN, a gap as narrow as this crystal's is often half the real one, or less."]}, "run_times": {"this_property": ["Our DFT code, r²SCAN single point with electric field gradients (14 atoms, 162 k-points): 14 s on 4 vCPUs (Intel Xeon)."]}}